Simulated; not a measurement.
{"formula": "Cs2NaLuCl6", "space_group": "Fm-3m", "property": "band gap", "method": {"name": "HSE06, without phonons or spin–orbit coupling, but for the values that name the coupling", "program": "dft"}, "values": {"band_gap_eV": 6.89, "gap_type": "direct", "valence_top_at": "Γ", "conduction_bottom_at": "Γ", "least_direct_gap_eV": 6.89, "band_gap_with_spin_orbit_eV": 6.82}, "structure": {"cell": {"a": 10.55}, "sites": [["Cs", "8c", 0.25, 0.25, 0.25], ["Na", "4a", 0, 0, 0], ["Lu", "4b", 0.5, 0.5, 0.5], ["Cl", "24e", 0.2566, 0, 0]], "relaxed_in": "r²SCAN+rVV10", "starting_structure": "a calculated one from the Materials Project"}, "ground_state": {"method": "r²SCAN+rVV10", "program": "dft", "energy_above_hull_meV_per_atom": 0, "band_gap_eV": 5.94, "magnetic_order": "none"}, "notes_on_the_results": {"notes": ["The gap with spin–orbit coupling is HSE06's, less the 0.07 eV that the coupling takes from the gap in r²SCAN on this structure."], "on_the_method": {"known_error": "In our tests on 19 halides to which it gave over 6 eV, HSE06 was 2 eV narrower than the measured gap on average."}}, "run_times": {"this_property": ["HSE06 single point with band energies (10 atoms, 16 k-points, bands at 2 k-points): 11 s on 16 vCPUs (Intel Xeon).", "r²SCAN single point, 2 runs (10 atoms): 6 s (3×3×3 k-mesh) and 8 s (5×5×5 k-mesh) on 4 vCPUs (Intel Xeon).", "r²SCAN single point with band energies, 2 runs (10 atoms, 3×3×3 k-mesh): 7 s (bands at 20 k-points) and 8 s (bands at 2 k-points) on 4 vCPUs.", "r²SCAN+SOC single point with band energies (10 atoms, 3×3×3 k-mesh, with a search for the band edges over many further k-points): 12 s on 16 vCPUs (Intel Xeon).", "Together these used 8.1 vCPU-minutes.", "Of these, the runs added for a study of the band edges with spin–orbit coupling (methods run: r²SCAN, r²SCAN+SOC) used 5.1 vCPU-minutes.", "A calculation may also rest on runs that weren't added for it."]}}